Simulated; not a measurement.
{"formula": "PtO2", "space_group": "Pa-3", "property": "relaxed structure and formation energy", "method": {"name": "r²SCAN", "program": "our DFT code", "known_error": "On oxides and halides in our tests, it missed measured formation enthalpies by 0.07 eV per atom and volumes by 1% on average. Its competing phases and elements may have used any of our builds. Put on one zero, their energies agreed within 0.13 meV per atom in nine of ten, but about one magnetic run in fifty ended in another state."}, "notes": ["The values with spin–orbit coupling rest on a further run, with no atom moved. All the others leave it out. In our tests on six compounds, our DFT code and VASP differed by 0.01 eV per atom on average in the coupling's effect on the formation energy. The states at the Fermi level that it has with the coupling are averaged over about 0.1 eV.", "The hull is built from a list of measured and predicted phases of these elements, in the same method. Most of those were relaxed by a learned potential and then loosely by DFT, which in a few left the potential's cell as it was.", "In our tests the cohesive energies of 22 transition metals missed by 0.4 eV per atom on average, and a compound carries its elements' errors in proportion.", "The formation energy is relative to fcc Pt and O₂ molecules.", "A real form can lie above another if it is made at high pressure or temperature. DFT can also misrank two forms, as r²SCAN puts rutile above anatase, and hcp Co above bcc."], "caution": "Some of these results are doubtful; see the notes after them.", "values": {"formation_energy_eV_per_atom": -0.571, "energy_above_hull_meV_per_atom": 54, "cohesive_energy_eV_per_atom": 4.36, "band_gap_eV": 0.08, "gap_is_direct": false, "least_direct_gap_eV": 0.49, "density_g_per_cm3": 12.67, "volume_Å3_per_atom": 9.92, "magnetic_order": "none", "formation_energy_with_spin_orbit_eV_per_atom": -0.599, "band_gap_with_spin_orbit_eV": 0.0, "states_at_fermi_level_with_spin_orbit_per_eV_per_atom": 0.08, "dimensions_of_bonding": 3, "is_polar": false, "nearest_neighbours_Å": {"Pt–O": 2.01}, "neighbours": {"Pt": "6 O at 2.01 Å [PtO₆ octahedron, angles 82 to 98°]", "O": "3 Pt at 2.01 Å"}, "shortest_distances_of_other_pairs_Å": {"Pt–Pt": 3.48}, "lowest_mixture_of_other_formulas": [{"formula": "Pt3O4", "space_group": "Pm-3n", "share_of_atoms": 0.778, "formation_energy_eV_per_atom": -0.575, "structure_is_from": "the Materials Project"}, {"formula": "O2", "space_group": "C2/m", "share_of_atoms": 0.222, "formation_energy_eV_per_atom": -0.028, "structure_is_from": "the Materials Project"}], "energy_above_that_mixture_meV_per_atom": -118}, "measured": ["Measured on PtO2 (P-3m1): band gap 1.8 eV (nanostructure, quoted from Jin et al.).", "Measured on PtO2 (P-3m1): band gap 1.3 eV (film, optical).", "Measured on PtO2 (P-3m1): density 10.2 g/cm³.", "Measured on PtO2 (phase not stated): density 10200 kg/m³ (298 K).", "Measured on PtO2 (phase not stated): density 10.2 g/cm³ (298 K).", "Measured on PtO2 (phase not stated): formation enthalpy -134 kJ/mol (298 K).", "Measured on PtO2 (phase not stated): formation enthalpy -133.3 kJ/mol.", "Measured on PtO2 (phase not stated): formation enthalpy -133.3 kJ/mol, or -0.4605 eV/atom."], "structure": {"cell": {"a": 4.919}, "sites": [["Pt", "4a", 0, 0, 0], ["O", "8c", 0.3443, 0.3443, 0.3443]], "relaxed_in": "r²SCAN", "before_relaxation": {"source": "a calculated one from the Materials Project", "space_group": "Pa-3", "cell": {"a": 5}, "sites": [["Pt", "4a", 0, 0, 0], ["O", "8c", 0.3413, 0.3413, 0.3413]]}}, "notes_on_the_results": {"notes": ["A learned potential took the relaxation's first steps, and DFT finished it. Its relaxation looked for no distortion of lower symmetry, except any that an order of spins or orbitals brings. A separate calculation of its harmonic phonons, in the same method, gave an imaginary mode. That may mean that the crystal would distort at 0 K, but in a metal or a magnet it can also be only an error of that calculation. These values are for the structure as given.", "With a gap as narrow as this crystal's, r²SCAN can put the wrong valley lowest, as it does in Ge.", "Through its 6 O, Pt shares corners with 12 Pt (Pt–O–Pt 120°).", "The crystal lies 54 meV per atom above another structure of this formula, a measured one (COD 1530633) in space group Pnnm. That structure has a formation energy of −0.625 eV per atom and 10.7 Å³ per atom, and is listed with 6 atoms in its primitive cell. On its own mesh of k-points, that structure's gap is 0.9 eV in r²SCAN (a full calculation, which looks between those k-points, may find it up to 1 eV narrower, or closed).", "The relaxed crystal is itself among the listed phases, one from the Materials Project, and the Materials Project or the COD lists a sample in its space group.", "No lower state came from starting with parallel or opposed spins.", "The band gap is indirect, from a point near k = (0.42, 0.42, 0.42) to Γ. The least direct gap lies at a point near k = (0.08, 0.08, 0.08). Here k is in the reciprocal axes of the conventional cell.", "With spin–orbit coupling it has no gap, as the valence and conduction bands overlap by at least 0.14 eV.", "In r²SCAN, a gap as narrow as this crystal's is often half the real one, or less."]}, "run_times": {"relaxation_and_ground_state": ["Our DFT code, r²SCAN single point, 7 runs (12 atoms): from 4 s (5×5×5 k-mesh, spin-polarised) to 9 s (686 k-points) on 4 vCPUs (AMD EPYC), summing to 42 s.", "Our DFT code, r²SCAN single point, 4 runs (spin-polarised, light settings): from 5 s (24 atoms, 5×5×5 k-mesh) to 11 s (24 atoms, 128 k-points) on 16 vCPUs (AMD EPYC), summing to 33 s.", "Our DFT code, r²SCAN relaxation (12 atoms, 432 k-points, 5 steps): 7 s on 16 vCPUs (AMD EPYC).", "Our DFT code, r²SCAN single point with band energies, 3 runs (12 atoms, 432 k-points): from 7 s (bands at 10 k-points) to 14 s (bands at 122 k-points) on 4 vCPUs (AMD EPYC), summing to 29 s.", "Our DFT code, r²SCAN+SOC single point with band energies, 2 runs (12 atoms, 250 k-points, bands at 12 k-points): 6 s each on 16 vCPUs (AMD EPYC).", "Our DFT code, r²SCAN+SOC single point with density of states (12 atoms, 250 k-points, 2,000-point k-mesh for the density of states): 16 s on 16 vCPUs (AMD EPYC).", "Together these used 23 vCPU-minutes."]}}